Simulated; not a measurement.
{"formula": "CuMnFeTe3", "space_group": "P2_1/m", "property": "magnetic moments under pressure", "method": {"name": "r²SCAN+rVV10, from cells of slightly less and more volume with the shape and atoms relaxed, at 0 K", "program": "dft", "known_error": "In our tests of r²SCAN on three strongly magnetic metals, the net moment's fall with pressure was within 12% of the measured one in two of them, but three times too small in YFe₂, and in 29 crystals whose d ln m/d ln V was 1 or more, another meta-GGA found no magnetic order in half, and typically differed by a factor of two in the rest."}, "notes": ["Its molecules, chains or layers are only weakly bound to one another, so the modulus, and any slope per GPa, is rough.", "The values leave out spin–orbit coupling.", "The remaining notes are on the crystal's structure and ground state.", "r²SCAN+rVV10 can give a metal moments that are too large, or that the real one lacks, and can choose the wrong order."], "values": {"log_moment_slope_with_log_volume": 0.25, "hydrostatic_bulk_modulus_GPa": 23.5}, "structure": {"cell": {"a": 7.708, "b": 3.731, "c": 10.372, "beta": 104.27}, "sites": [["Cu", "2e", 0.0866, 0.25, 0.0804], ["Mn", "2e", 0.7334, 0.25, 0.7058], ["Fe", "2e", 0.5388, 0.25, 0.4301], ["Te", "2e", 0.0837, 0.25, 0.8293], ["Te", "2e", 0.2177, 0.25, 0.4914], ["Te", "2e", 0.4347, 0.25, 0.1728]], "relaxed_in": "r²SCAN+rVV10", "starting_structure": "a calculated one from the Open Quantum Materials Database"}, "ground_state": {"method": "r²SCAN+rVV10", "program": "dft", "energy_above_hull_meV_per_atom": 45, "magnetic_order": "ferrimagnetic"}, "notes_on_the_results": {"notes": ["With 2% less and more volume (steps of 0.02 in ln V), and the shape and atoms relaxed, in the same magnetic order, the pressure changes by +0.51 and −0.43 GPa, which is a bulk modulus of 23.5 GPa. Each 1% of volume changes a by 0.52%, b by 0.17% and c by 0.42%, and the angles too.", "The integral of the spin density's size, which is 1.30 μB per atom, changes by −0.52% when squeezed and by +0.49% when stretched, so d ln m/d ln V is 0.25. The net moment changes by +0.004 and −0.006 μB per formula unit."]}, "run_times": {"this_property": ["r²SCAN+rVV10 relaxation in a fixed cell, 9 runs (12 atoms, 320 k-points, spin-polarised): from 35 s (2 steps) to 93 s (5 steps) on 16 vCPUs (AMD EPYC), summing to 9.5 min."]}}